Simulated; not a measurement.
{"formula": "Rb3InTh2Te6", "space_group": "C2/m", "property": "relaxed structure and formation energy", "method": {"name": "r²SCAN+rVV10", "program": "our DFT code"}, "notes": ["A learned potential took the relaxation's first steps, and DFT finished it. No distortion of lower symmetry was looked for, except any that an order of spins or orbitals brings, so the crystal may be unstable against one.", "The values with spin–orbit coupling rest on a further run, with no atom moved. All the others leave it out. In our tests on ThN and ThTe, the coupling raised the formation energy by 0.01 eV per atom in our DFT code, but by 0.06 and 0.03 in VASP.", "The hull is built from a list of measured and predicted phases of these elements, in the same method. Most of those were relaxed by a learned potential and then loosely by DFT, which in a few left the potential's cell as it was.", "In our tests the cohesive energies of Th to Cm missed by up to 1 eV per atom.", "A label such as Rb1 counts that element's sites, in the structure's order.", "The formation energy is relative to bcc Rb, fcc In, fcc Th and trigonal Te.", "Our list of phases has no other structure of this formula, so none was compared.", "Thorium has no stable isotope, so this crystal is radioactive.", "Without spin–orbit coupling, a narrow gap in r²SCAN+rVV10 of a compound of Sb, Te, Hg or Tl can be too wide as well as too narrow."], "caution": "Some of these results are doubtful; see the notes after them.", "structure": {"cell": {"a": 21.314, "b": 4.644, "c": 10.073, "beta": 105.44}, "sites": [["Rb", "2a", 0, 0, 0], ["Rb", "4i", 0.3448, 0, 0.6628], ["In", "2c", 0, 0, 0.5], ["Th", "4i", 0.3355, 0, 0.1681], ["Te", "4i", 0.1689, 0, 0.6255], ["Te", "4i", 0.1772, 0, 0.0591], ["Te", "4i", 0.48, 0, 0.2531]], "relaxed_in": "r²SCAN+rVV10", "before_relaxation": {"source": "a calculated one from the Alexandria database", "space_group": "C2/m", "cell": {"a": 21.604, "b": 4.692, "c": 10.246, "beta": 105.87}, "sites": [["Rb", "2a", 0, 0, 0], ["Rb", "4i", 0.3447, 0, 0.6613], ["In", "2c", 0, 0, 0.5], ["Th", "4i", 0.3353, 0, 0.1671], ["Te", "4i", 0.1691, 0, 0.6305], ["Te", "4i", 0.1783, 0, 0.0559], ["Te", "4i", 0.4788, 0, 0.2513]]}}, "values": {"formation_energy_eV_per_atom": -1.275, "energy_above_hull_meV_per_atom": 37, "cohesive_energy_eV_per_atom": 4.01, "band_gap_eV": 0.6, "gap_is_direct": false, "least_direct_gap_eV": 0.84, "density_g_per_cm3": 5.53, "volume_Å3_per_atom": 40.05, "magnetic_order": "none", "formation_energy_with_spin_orbit_eV_per_atom": -1.271, "band_gap_with_spin_orbit_eV": 0.57, "least_direct_gap_with_spin_orbit_eV": 0.81, "dimensions_of_bonding": 3, "is_polar": false, "nearest_neighbours_Å": {"Th–Te": 2.97, "In–Te": 3.35, "Rb–Te": 3.56}, "neighbours": {"Rb1": "6 Te (4 at 3.56 and 2 at 3.66 Å) [RbTe₆ octahedron, angles 79 to 101°]", "Rb2": "6 Te (1 at 3.60, 3 at 3.67 and 2 at 3.76 Å) [RbTe₆ octahedron, angles 76 to 102°]", "In": "6 Te (4 at 3.35 and 2 at 3.48 Å) [InTe₆ octahedron, angles 79 to 101°]", "Th": "6 Te at 2.97 to 3.26 Å [ThTe₆ octahedron, angles 83 to 96°]", "Te1": "2 Th at 3.14 Å (96° apart), 1 In at 3.48 Å and 3 Rb at 3.67 Å", "Te2": "3 Th (2 at 3.22 and 1 at 3.26 Å) and 3 Rb (1 at 3.66 and 2 at 3.76 Å)", "Te3": "1 Th at 2.97 Å, 2 In at 3.35 Å and 3 Rb (2 at 3.56 and 1 at 3.60 Å)"}, "lowest_mixture_of_other_formulas": [{"formula": "Rb2Th2Te5", "space_group": "Cmce", "share_of_atoms": 0.5, "formation_energy_eV_per_atom": -1.452, "structure_is_from": "Alexandria"}, {"formula": "Rb2ThTe3", "space_group": "C2/m", "share_of_atoms": 0.333, "formation_energy_eV_per_atom": -1.46, "structure_is_by_analogy": true}, {"formula": "RbInTe2", "space_group": "I4/mcm", "share_of_atoms": 0.111, "formation_energy_eV_per_atom": -0.895, "structure_is_from": "the Materials Project"}, {"formula": "In", "share_of_atoms": 0.056}], "energy_above_that_mixture_meV_per_atom": 37}, "notes_on_the_results": {"notes": ["With a gap as narrow as this crystal's, r²SCAN+rVV10 can put the wrong valley lowest, as it does in Ge.", "Through its 6 Te, In shares edges with 2 In and 4 Th. Through its 6 Te, Th shares edges with 2 In and 4 Th. That count leaves out Rb.", "No moments survive from a start with parallel spins.", "The band gap is indirect, from the zone-boundary point k = (0, 0, 0.5) to the zone-boundary point k = (1, 0, 0). The least direct gap lies at a point near k = (0.67, 0, 0.17). Here k is in the reciprocal axes of the conventional cell."], "on_the_method": {"known_error": "On compounds with a large volume per atom in our tests, it missed measured formation enthalpies by 0.06 eV per atom and volumes by 1.7% on average. Its competing phases and elements may have used any of our builds. Put on one zero, their energies agreed within 0.13 meV per atom in nine of ten, but about one magnetic run in fifty ended in another state."}}, "run_times": {"relaxation_and_ground_state": ["The learned potential PET-MAD, first guess at the structure, which DFT may not use (12 atoms): 10 s on 4 vCPUs (Intel Xeon).", "Our DFT code, r²SCAN+rVV10 single point, 2 runs (12 atoms, 24 k-points): 18 s and 42 s (spin-polarised) on 4 vCPUs (Intel Xeon).", "Our DFT code, r²SCAN+rVV10 single point (12 atoms, 120 k-points): 17 s on 16 vCPUs (Intel Xeon).", "Our DFT code, r²SCAN+rVV10 relaxation, 2 runs (12 atoms): 24 s (96 k-points, 2 steps) and 35 s (60 k-points, 7 steps) on 16 vCPUs (Intel Xeon).", "Our DFT code, r²SCAN+rVV10 single point with band energies, 2 runs (12 atoms, 60 k-points): 18 s (bands at 21 k-points) and 24 s (bands at 87 k-points) on 16 vCPUs (Intel Xeon).", "Our DFT code, r²SCAN+rVV10+SOC single point with band energies (12 atoms, 24 k-points, bands at 11 k-points): 25 s on 16 vCPUs (Intel Xeon).", "Together these used 43 vCPU-minutes."]}}